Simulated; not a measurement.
{"property": "XPS core-level shifts at a defect", "host": "rutile GeO₂", "formula": "GeO2", "space_group": "P4_2/mnm", "defect": "Hg on a site of Ge", "symbol": "Hg_Ge(-2)", "charge": -2, "series": ["Core-level shifts of the host's atoms around a guest on a site of Ge in rutile GeO₂"], "method": "Every value is calculated by DFT, and not measured, in the plane-wave PAW program VASP 6.6.1. The cell has 144 sites, on a lattice from r²SCAN in our DFT code, with one mean-value k-point, a cutoff of 410 eV, a finer grid for the density than usual and the PAW files Ge_d_GW, Hg and O. The start is the lowest state of this charge in an earlier search of many sites, shapes and spins, in r²SCAN and HSE06. Its relaxation is in the meta-GGA r²SCAN, as a closed shell. That state's bonds, charges and core levels are used to choose at most three atoms, within 5.5 Å of the defect. On that structure, r²SCAN, the screened hybrid HSE06 and the GGA PBEsol give each one's binding energy as the difference of two total energies (ΔSCF), without and with a whole core hole. Its electron leaves the cell, the valence electrons relax, and the atoms and the other core electrons are held. The hole has no spin, and there is no spin–orbit coupling. Such an energy holds a constant of the PAW file, so only its shift is given, from a reference in the same supercell. Our own code aligns each cell with the perfect one by its far atoms' core levels, and takes out the potential of a charged defect's images, as Kumagai and Oba's point charges (Phys. Rev. B 89, 195205) in the crystal's calculated static permittivity. Bader charges are from critic2, with the smooth valence density summed in the whole density's basins, so they can differ from all-electron ones. The warm-ups start from neutral atoms' density, which in a charged cell draws a harmless warning from VASP's mixer (BRMIX).", "definitions": "A positive shift is to a higher binding energy. It's that between two peaks of one sample, with one Fermi level, in the limit of few defects. A defect that moves the Fermi level also moves all the peaks together, which isn't counted. A charged defect's own potential is counted, with no screening by free carriers or by a nearby defect of the other sign. The initial-state part is from the Kohn–Sham core level in the ground state, and the screening part is the rest, which is negative where the electrons screen the hole better than at the reference. The final state is the one that an SCF with a closed shell reached, and there are no satellites, widths or intensities. Few atoms lie beside a dilute defect, so a shift doesn't show that its peak could be seen. A small v is a vacancy.", "lab_check": "This method missed its lab check, whose mark was a mean miss of 25%. On 36 shifts of a host's atom with one or two known bonds changed, r²SCAN's mean miss was 0.63 eV, or 56% of the measured shifts' mean size (59% in HSE06 and 52% in PBEsol). Of the 34 that were measured at 0.3 eV or more, it gave 33 the right sign and 1 almost no shift, but it gave the smaller shift of Si–H in silicon the wrong sign. All are lines of O, C, Si, Ge or As, so no metal's line was checked, and none was measured at a lone defect in a bulk crystal. They are of the same bond at a surface, at an interface or in a film, where its strain, screening and charge differ. Our shift was too large in 13 of the 14 where our defect was charged (mostly O–H), and too small in 15 of the 22 where it was neutral. On 6 shifts between two forms of a guest, mostly in heavily doped or implanted samples, r²SCAN's mean miss was 2.55 eV (89%), with every sign right. Most of that miss is from two shifts in SiO₂ between forms of opposite charge, which it made about 2.5 times too large.", "known_error": "In our tests in r²SCAN, a cell about twice as large moved 35 shifts at 16 charged defects by a mean 0.02 eV (1.5% of their mean size) and at most 0.08, and 12 shifts at 6 neutral ones by a mean 0.04 eV (6%) and at most 0.15, at a deep defect in silicon. A cutoff of 600 eV with harder PAW files for the light elements moved 20 shifts by a mean 0.01 eV (0.7%). Like atoms' core levels in the perfect cells differ by up to 0.04 eV, and mostly by under 0.01, so a shift of under 0.1 eV means little. Searching 47 defects again, with three times the random moves, found a state that was over 0.1 eV lower at 5 of their 154 stable charges (3%), all in oxides.", "notes": ["Hg's own line isn't given, as this defect is the reference for Hg's other forms in this crystal."], "lines": [{"line": "O 1s", "atom": "O7", "which": "the O whose bonds the defect changes most, or one of several such, which is on or near a site of its own, 2.2 Å from the nearest part of the defect", "neighbours_in_r²SCAN": "2 Ge at 1.79 to 1.80 Å and 1 Hg at 2.19 Å", "Bader_charge_in_r²SCAN_e": -1.28, "against": "the line of O in the perfect crystal", "shift_eV": {"r²SCAN": -1.8, "HSE06": -1.81, "PBEsol": -1.7}, "agreement_between_methods": "The three methods agree on the sign. They span 0.11 eV, or 6% of their mean size.", "parts_in_r²SCAN_eV": {"initial_state": -1.82, "screening": 0.02}, "alignment_and_images_included_in_r²SCAN_eV": -0.51, "reference_sites_in_r²SCAN": [{"neighbours": "3 Ge at 1.88 to 1.91 Å", "Bader_charge_e": -1.29}]}, {"line": "Ge 2p", "atom": "Ge8", "which": "of the Ge at and around the defect, the one with the largest initial-state shift, which is on or near a site of its own, 2.9 Å from the nearest part of the defect", "neighbours_in_r²SCAN": "6 O at 1.80 to 1.94 Å", "Bader_charge_in_r²SCAN_e": 2.61, "against": "the line of Ge in the perfect crystal", "shift_eV": {"r²SCAN": -0.96, "HSE06": -0.98, "PBEsol": -0.92}, "agreement_between_methods": "The three methods agree on the sign. They span 0.06 eV, or 6% of their mean size.", "parts_in_r²SCAN_eV": {"initial_state": -0.98, "screening": 0.02}, "alignment_and_images_included_in_r²SCAN_eV": -0.49, "reference_sites_in_r²SCAN": [{"neighbours": "6 O at 1.88 to 1.91 Å", "Bader_charge_e": 2.58}]}], "structure_in_r²SCAN": {"shape": "One Hg lies on a 6-fold site of Ge, with 6 O at 2.14 to 2.19 Å.", "largest_force_eV_per_Å": 0.03, "nearest_and_most_shifted_atoms": {"columns": "atom, x, y and z (Å from the defect's middle), Bader charge (e), and initial-state shift (eV; Ge 2p and O 1s) from its own site in the perfect crystal, or for one of the defect's own atoms from its reference", "rows": ["Hg1 0.000 0.000 0.000 +1.19 –", "O2 1.520 1.500 -0.001 -1.24 -1.37", "O3 -1.500 -1.519 0.000 -1.24 -1.37", "O4 -0.942 0.942 -1.730 -1.28 -1.81", "O5 -0.943 0.942 1.730 -1.28 -1.81", "O6 0.955 -0.955 1.723 -1.28 -1.82", "O7 0.955 -0.955 -1.724 -1.28 -1.82", "Ge8 0.008 -0.008 2.920 +2.61 -0.98", "Ge9 0.009 -0.008 -2.920 +2.61 -0.98", "O10 -3.033 1.330 0.000 -1.30 -0.47", "O11 -1.330 3.033 0.000 -1.30 -0.47", "O12 3.049 -1.346 0.000 -1.30 -0.48", "O13 1.346 -3.049 0.000 -1.30 -0.48", "Ge14 -2.195 2.195 1.468 +2.59 -0.67", "Ge15 -2.195 2.195 -1.468 +2.59 -0.67", "Ge16 2.209 -2.209 1.467 +2.59 -0.67"]}, "primitive_cell_Å": ["0.0000 0.0000 2.8701", "4.4116 0.0000 0.0000", "0.0000 4.4116 0.0000"], "supercell_matrix": [[3, 0, 2], [-3, 2, 0], [-3, 0, 2]], "nearest_image_Å": 12.3}, "run_times": ["r²SCAN relaxation in VASP, with core levels and a triplet's single point (144 atoms): 627 s on 16 vCPUs (AMD EPYC).", "r²SCAN relaxation of the perfect cell in VASP, with core levels (144 atoms): 446 s on 16 vCPUs (AMD EPYC).", "r²SCAN single point in VASP, and its Bader charges in critic2, 2 runs (144 atoms): 471 to 581 s each on 16 vCPUs (AMD EPYC).", "r²SCAN single points without a core hole and with each, in VASP, from a semilocal warm-up, 3 runs (144 atoms): 334 to 811 s each on 16 vCPUs (AMD EPYC, Intel Xeon).", "HSE06 single point without a core hole, in VASP, from a semilocal warm-up, 2 runs (144 atoms): 1,291 to 1,325 s each on 16 vCPUs (AMD EPYC, Intel Xeon).", "HSE06 single point with a core hole, in VASP, from a semilocal warm-up, 4 runs (144 atoms): 765 to 1,643 s each on 16 vCPUs (AMD EPYC, Intel Xeon).", "PBEsol single points without a core hole and with each, in VASP, from a semilocal warm-up, 3 runs (144 atoms): 226 to 490 s each on 16 vCPUs (AMD EPYC).", "PBEsol single point without a core hole, in VASP, from a semilocal warm-up (144 atoms): 263 s on 16 vCPUs (AMD EPYC)."]}